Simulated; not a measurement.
{"formula": "Rb10Au4O3", "space_group": "I4/mmm", "property": "Mössbauer parameters", "of": {"nucleus": "197Au"}, "method": {"name": "r²SCAN", "program": "dft", "known_error": "Those of linear gold(I) were 11 to 38% too small, and those of square-planar gold(III) up to 1.9 mm/s off, most of all where the measured one is near zero."}, "notes": ["Spin–orbit coupling is left out, which can move the gradients at and beside Au. In our tests it moved some heavy elements' by next to nothing, and Bi's in Bi₂Se₃ by over half.", "The line was fitted to shifts from −1.47 to +2.45 mm/s, so one outside that range may be further off.", "The remaining notes are on the crystal's structure and ground state.", "In an intermetallic compound, boride, carbide or silicide of a transition metal, the gap in r²SCAN can be too wide as well as too narrow."], "structure": {"cell": {"a": 5.502, "c": 39.111}, "sites": [["Rb", "4c", 0, 0.5, 0], ["Rb", "4e", 0, 0, 0.0704], ["Rb", "4e", 0, 0, 0.2094], ["Rb", "8g", 0, 0.5, 0.1391], ["Au", "4e", 0, 0, 0.2997], ["Au", "4e", 0, 0, 0.4313], ["O", "2a", 0, 0, 0], ["O", "4e", 0, 0, 0.1418]], "relaxed_in": "r²SCAN", "starting_structure": "a calculated one from the Alexandria database"}, "values": {"sites": {"Au1": {"isomer_shift_mm_per_s": null, "quadrupole_splitting_mm_per_s": -0.04, "Vzz_1e21_V_per_m2": -0.35, "asymmetry": 0, "Vzz_axis": "along c (towards a neighbouring Rb)"}, "Au2": {"isomer_shift_mm_per_s": null, "quadrupole_splitting_mm_per_s": -0.07, "Vzz_1e21_V_per_m2": -0.68, "asymmetry": 0, "Vzz_axis": "along c"}}}, "ground_state": {"method": "r²SCAN", "program": "dft", "energy_above_hull_meV_per_atom": 19, "magnetic_order": "none"}, "notes_on_the_results": {"notes": ["The parameters are for atoms at rest. Velocities are for the γ ray of 77.3 keV. The splitting has the sign of eQVzz, for the ground level's tabulated quadrupole moment Q of +547 mb (Stone, IAEA, INDC(NDS)-0833, 2021). A site's number counts its element's sites in the structure's order.", "At Au1 the isomer shift comes out as +7.88 mm/s.", "At Au2 the isomer shift comes out as +7.70 mm/s.", "By Löwdin's projections in the DFT code, Au1's d orbitals hold 9.96 electrons, and dxy + dx²−y² − (dxz + dyz)/2 − dz² is 0.00, with z along the axis of Vzz; Au2's d orbitals hold 9.96 electrons, and dxy + dx²−y² − (dxz + dyz)/2 − dz² is 0.00, with z along the axis of Vzz. These counts move charge from anions to cations, so they compare only between sites with like neighbours, and to about 0.03 electron. A positive imbalance makes Vzz more positive, but uneven p orbitals, which aren't counted, often outweigh it.", "The isomer shift is against a source in Pt, from the density at the nucleus by a straight line that is fitted to the measured shifts of 12 sites. It misses those by nearly a fifth of their range, so the shift isn't given as a value."]}, "run_times": {"this_property": ["r²SCAN single point with electric field gradients (17 atoms, 81 k-points): 18 s on 4 vCPUs (Intel Xeon).", "r²SCAN single point (17 atoms, 81 k-points): 32 s on 4 vCPUs (Intel Xeon).", "Together these used 3.3 vCPU-minutes."]}}